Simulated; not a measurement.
{"series": "Ions by the loss of NH2 from InFₙ(NH2), in the gas", "what_changes": "the number of F ligands, n", "about": "These values are gathered from the members' own records, and the series may have further members that aren't given here. A pair of members is compared in the methods that have both. The methods disagree on it if two put it in opposite orders, each by more than any stated margin, and it's otherwise too close to tell if one is within that margin. Signs are counted likewise. A percentage is null where the mean size is within the margin. Agreement between methods doesn't show that they're right.", "quantities": [{"quantity": "the threshold at 0 K of dissociative attachment, with the electron on what is lost, in eV", "methods_and_checks": ["A threshold is the least energy that an electron has to bring for the parts at rest, with no barrier or resonance calculated, and a negative one means that the step gives out energy. Single points in PySCF, in a triple-zeta basis with diffuse functions (quadruple zeta for CCSD(T)), on ωB97X-D3(BJ) structures, with a shared spin–orbit shift and, unless the value is vertical, zero-point energy. A member may never have been made. Each ion has the lowest form that any start reached. Other isomers weren't searched for, and may lie lower. Thresholds of attachment aren't checked against measurements."], "members": [{"member": "e⁻ + In(NH2) → In + NH2⁻", "ωB97M-V": 2.37, "PBE0-D3(BJ)": 2.41, "r²SCAN-D4": 2.4, "B2GP-PLYP-D3(BJ)": 2.41, "CCSD(T)": 2.33}, {"member": "e⁻ + InF(NH2) → InF + NH2⁻", "ωB97M-V": 0.15, "PBE0-D3(BJ)": 0.29, "r²SCAN-D4": 0.35, "B2GP-PLYP-D3(BJ)": 0.1, "CCSD(T)": 0.05}, {"member": "e⁻ + InF2(NH2) → InF2 + NH2⁻", "ωB97M-V": 2.23, "PBE0-D3(BJ)": 2.21, "r²SCAN-D4": 2.11, "B2GP-PLYP-D3(BJ)": 2.22, "CCSD(T)": 2.24}], "agreement": {"margin": 0.05, "all methods": {"on_each_member's_sign": {"agree": 2, "disagree": 0, "too_close_to_tell": 1}, "on_each_pair's_order": {"agree": 3, "disagree": 0}}, "PBE0-D3(BJ) against ωB97M-V": {"on_each_member's_sign": {"agree": 3, "disagree": 0}, "on_each_pair's_order": {"agree": 3, "disagree": 0}, "mean_difference": 0.0533, "mean_absolute_difference_as_percent_of_the_mean_size": 4.2, "mean_absolute_difference_in_changes_between_members_as_percent_of_their_mean_size": 7.2}, "r²SCAN-D4 against ωB97M-V": {"on_each_member's_sign": {"agree": 3, "disagree": 0}, "on_each_pair's_order": {"agree": 3, "disagree": 0}, "mean_difference": 0.0367, "mean_absolute_difference_as_percent_of_the_mean_size": 7.4, "mean_absolute_difference_in_changes_between_members_as_percent_of_their_mean_size": 14.4}, "B2GP-PLYP-D3(BJ) against ωB97M-V": {"on_each_member's_sign": {"agree": 3, "disagree": 0}, "on_each_pair's_order": {"agree": 3, "disagree": 0}, "mean_difference": -0.00667, "mean_absolute_difference_as_percent_of_the_mean_size": 2.1, "mean_absolute_difference_in_changes_between_members_as_percent_of_their_mean_size": 4.1}, "CCSD(T) against ωB97M-V": {"on_each_member's_sign": {"agree": 2, "disagree": 0, "too_close_to_tell": 1}, "on_each_pair's_order": {"agree": 3, "disagree": 0}, "mean_difference": -0.0433, "mean_absolute_difference_as_percent_of_the_mean_size": 3.2, "mean_absolute_difference_in_changes_between_members_as_percent_of_their_mean_size": 5.0}}}, {"quantity": "the threshold at 0 K of dissociative ionisation, in eV", "methods_and_checks": ["A threshold is the least energy that an electron has to bring for the parts at rest, with no barrier or resonance calculated, and a negative one means that the step gives out energy. Single points in PySCF, in a triple-zeta basis with diffuse functions (quadruple zeta for CCSD(T)), on ωB97X-D3(BJ) structures, with a shared spin–orbit shift and, unless the value is vertical, zero-point energy. A member may never have been made. Each ion has the lowest form that any start reached. Other isomers weren't searched for, and may lie lower. The check that follows covers only the members that are marked as within it. On 16 measured thresholds of dissociative ionisation (of halomethanes, three hydrides and three carbonyls), ωB97M-V is off by a mean of 0.25 eV (2.1%), which passes the limit of 3% that was set beforehand, as do its trends."], "members": [{"member": "e⁻ + In(NH2) → In⁺ + NH2 + 2 e⁻", "ωB97M-V": 8.81, "PBE0-D3(BJ)": 8.77, "r²SCAN-D4": 8.84, "B2GP-PLYP-D3(BJ)": 8.79, "CCSD(T)": 8.81}, {"member": "e⁻ + InF(NH2) → InF⁺ + NH2 + 2 e⁻", "ωB97M-V": 10.82, "PBE0-D3(BJ)": 10.74, "r²SCAN-D4": 10.76, "B2GP-PLYP-D3(BJ)": 10.81, "CCSD(T)": 10.85}, {"member": "e⁻ + InF2(NH2) → InF2⁺ + NH2 + 2 e⁻", "ωB97M-V": 11.9, "PBE0-D3(BJ)": 11.79, "r²SCAN-D4": 11.74, "B2GP-PLYP-D3(BJ)": 11.91, "CCSD(T)": 11.96}], "agreement": {"margin": 0.05, "all methods": {"on_each_member's_sign": {"agree": 3, "disagree": 0}, "on_each_pair's_order": {"agree": 3, "disagree": 0}}, "PBE0-D3(BJ) against ωB97M-V": {"on_each_member's_sign": {"agree": 3, "disagree": 0}, "on_each_pair's_order": {"agree": 3, "disagree": 0}, "mean_difference": -0.0767, "mean_absolute_difference_as_percent_of_the_mean_size": 0.7, "mean_absolute_difference_in_changes_between_members_as_percent_of_their_mean_size": 2.3}, "r²SCAN-D4 against ωB97M-V": {"on_each_member's_sign": {"agree": 3, "disagree": 0}, "on_each_pair's_order": {"agree": 3, "disagree": 0}, "mean_difference": -0.0633, "mean_absolute_difference_as_percent_of_the_mean_size": 0.8, "mean_absolute_difference_in_changes_between_members_as_percent_of_their_mean_size": 6.1}, "B2GP-PLYP-D3(BJ) against ωB97M-V": {"on_each_member's_sign": {"agree": 3, "disagree": 0}, "on_each_pair's_order": {"agree": 3, "disagree": 0}, "mean_difference": -0.00667, "mean_absolute_difference_as_percent_of_the_mean_size": 0.1, "mean_absolute_difference_in_changes_between_members_as_percent_of_their_mean_size": 1.0}, "CCSD(T) against ωB97M-V": {"on_each_member's_sign": {"agree": 3, "disagree": 0}, "on_each_pair's_order": {"agree": 3, "disagree": 0}, "mean_difference": 0.03, "mean_absolute_difference_as_percent_of_the_mean_size": 0.3, "mean_absolute_difference_in_changes_between_members_as_percent_of_their_mean_size": 1.9}}}, {"quantity": "the threshold at 0 K of dissociative attachment, with the electron on what remains, in eV", "methods_and_checks": ["A threshold is the least energy that an electron has to bring for the parts at rest, with no barrier or resonance calculated, and a negative one means that the step gives out energy. Single points in PySCF, in a triple-zeta basis with diffuse functions (quadruple zeta for CCSD(T)), on ωB97X-D3(BJ) structures, with a shared spin–orbit shift and, unless the value is vertical, zero-point energy. A member may never have been made. Each ion has the lowest form that any start reached. Other isomers weren't searched for, and may lie lower. Thresholds of attachment aren't checked against measurements."], "members": [{"member": "e⁻ + In(NH2) → In⁻ + NH2", "note": "One determinant may give only part of the spin–orbit lowering of the free In⁻, so thresholds that produce it may be too high.", "ωB97M-V": 2.8, "PBE0-D3(BJ)": 2.57, "r²SCAN-D4": 2.48, "B2GP-PLYP-D3(BJ)": 2.83, "CCSD(T)": 2.75}, {"member": "e⁻ + InF(NH2) → InF⁻ + NH2", "ωB97M-V": 0.63, "PBE0-D3(BJ)": 0.55, "r²SCAN-D4": 0.54, "B2GP-PLYP-D3(BJ)": 0.58, "CCSD(T)": 0.57}, {"member": "e⁻ + InF2(NH2) → InF2⁻ + NH2", "ωB97M-V": -0.26, "PBE0-D3(BJ)": -0.31, "r²SCAN-D4": -0.39, "B2GP-PLYP-D3(BJ)": -0.35, "CCSD(T)": -0.26}], "agreement": {"margin": 0.05, "all methods": {"on_each_member's_sign": {"agree": 3, "disagree": 0}, "on_each_pair's_order": {"agree": 3, "disagree": 0}}, "PBE0-D3(BJ) against ωB97M-V": {"on_each_member's_sign": {"agree": 3, "disagree": 0}, "on_each_pair's_order": {"agree": 3, "disagree": 0}, "mean_difference": -0.12, "mean_absolute_difference_as_percent_of_the_mean_size": 9.8, "mean_absolute_difference_in_changes_between_members_as_percent_of_their_mean_size": 5.9}, "r²SCAN-D4 against ωB97M-V": {"on_each_member's_sign": {"agree": 3, "disagree": 0}, "on_each_pair's_order": {"agree": 3, "disagree": 0}, "mean_difference": -0.18, "mean_absolute_difference_as_percent_of_the_mean_size": 14.6, "mean_absolute_difference_in_changes_between_members_as_percent_of_their_mean_size": 7.5}, "B2GP-PLYP-D3(BJ) against ωB97M-V": {"on_each_member's_sign": {"agree": 3, "disagree": 0}, "on_each_pair's_order": {"agree": 3, "disagree": 0}, "mean_difference": -0.0367, "mean_absolute_difference_as_percent_of_the_mean_size": 4.6, "mean_absolute_difference_in_changes_between_members_as_percent_of_their_mean_size": 3.9}, "CCSD(T) against ωB97M-V": {"on_each_member's_sign": {"agree": 3, "disagree": 0}, "on_each_pair's_order": {"agree": 3, "disagree": 0}, "mean_difference": -0.0367, "mean_absolute_difference_as_percent_of_the_mean_size": 3.0, "mean_absolute_difference_in_changes_between_members_as_percent_of_their_mean_size": 2.0}}}]}